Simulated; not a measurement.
{"formula": "AgZn3InS5", "space_group": "P1", "property": "surface energy and band edges", "of": {"face": "(0 0 1)", "terminations": ["AgZnS2, with ZnS at 1.88 Å beneath it as cut", "Zn2S2, with ZnS2 at 1.87 Å beneath it as cut"]}, "method": {"name": "r²SCAN on a slab", "program": "dft"}, "notes": ["The cut breaks 6.9 Zn–S (2.30 to 2.36 Å) and 2.3 Ag–S (2.57 Å) bonds per nm², for the two new faces together.", "The slab's two sides differ, so its energy and stress are their means, and any pair of numbers is in the order of the terminations.", "The slab is bare and stoichiometric. A learned potential (PET-OMat) chose its cut.", "The remaining notes are on the crystal's structure and ground state.", "r²SCAN puts Cu's and Ag's filled d levels too high, so such a compound's gap is typically 0.6 to 1.1 eV too narrow, and can close."], "caution": "Some of these results are doubtful; see the notes after them.", "structure": {"cell": {"a": 6.433, "b": 6.788, "c": 10.397, "alpha": 70.84, "beta": 89.95, "gamma": 89.91}, "sites": [["Ag", "1a", 0, 0, 0], ["Ag", "1a", 0.498, 0.5224, 0.6046], ["Zn", "1a", 0.0013, 0.1942, 0.5921], ["Zn", "1a", 0.4951, 0.9396, 0.7926], ["Zn", "1a", 0.4966, 0.3366, 0.0077], ["Zn", "1a", 0.496, 0.1272, 0.4069], ["Zn", "1a", 0.9893, 0.3921, 0.2111], ["Zn", "1a", 0.9945, 0.8012, 0.4052], ["In", "1a", 0.4966, 0.7371, 0.1987], ["In", "1a", 0.9962, 0.603, 0.803], ["S", "1a", 0.3585, 0.8151, 0.3969], ["S", "1a", 0.3602, 0.1768, 0.5982], ["S", "1a", 0.3605, 0.3867, 0.2072], ["S", "1a", 0.3802, 0.6019, 0.8181], ["S", "1a", 0.3932, 0.0177, 0.9891], ["S", "1a", 0.8579, 0.9498, 0.785], ["S", "1a", 0.8591, 0.3456, 0.0143], ["S", "1a", 0.8622, 0.1266, 0.4004], ["S", "1a", 0.8807, 0.7168, 0.2165], ["S", "1a", 0.8926, 0.5239, 0.596]], "relaxed_in": "r²SCAN", "starting_structure": "a calculated one from the Materials Project", "slab": {"atoms": 60, "thickness_A": 29.5, "surface_cell": {"a": 6.43, "b": 6.79, "gamma": 89.9}}}, "values": {"mean_surface_energy_J_per_m2": null, "ionisation_energy_eV": null, "electron_affinity_eV": null}, "ground_state": {"method": "r²SCAN", "program": "dft", "energy_above_hull_meV_per_atom": 15, "magnetic_order": "none"}, "notes_on_the_results": {"notes": ["As cut, the slab has an electric field inside, from a polar cut or from charge that passes between its sides, and it wasn't relaxed. Another termination of this face needn't have one. Such a field tilts a slab's levels, and makes its energy depend on its thickness. So its figures are unreliable, and none is given as a value."], "on_the_method": {"known_error": "None applies, since it gives no value."}}, "run_times": {"this_property": ["The learned potential PET-OMat, first guess at the structure, which DFT may not use (20 atoms): 9 s on 4 vCPUs (Intel Xeon).", "The learned potential PET-OMat, screening and relaxations of candidate slabs, 6 runs (at most 128 atoms): from 60 s (1 face) to 9.8 min (19 faces) on 16 vCPUs, summing to 18 min.", "r²SCAN single point, 27 runs: from 15 s (20 atoms, 36 k-points) to 9.8 min (100 atoms, 36 k-points, cell with vacuum) on 16 vCPUs (AMD EPYC), summing to 66 min.", "r²SCAN single point, 2 runs (20 atoms, 32 k-points): 22 to 39 s each on 4 vCPUs (Intel Xeon 6975P-C).", "r²SCAN single point, 2 runs (180 atoms, 18 k-points, cell with vacuum): 8.4 to 10 min each on 32 vCPUs (AMD EPYC).", "r²SCAN relaxation in a fixed cell, 2 runs (3 k-points, cell with vacuum, 5 steps): 61 s (80 atoms) and 98 s (120 atoms) on 16 vCPUs (AMD EPYC).", "r²SCAN single point with band energies (120 atoms, 8 k-points, bands at 11 k-points, cell with vacuum): 5.3 min on 16 vCPUs (AMD EPYC).", "r²SCAN single point with band energies, 2 runs (20 atoms, bands at 1 k-point): 22 s (18 k-points) and 26 s (24 k-points) on 4 vCPUs (AMD EPYC).", "HSE06 single point (20 atoms, 24 k-points): 32 s on 32 vCPUs (Intel Xeon).", "HSE06 single point (80 atoms, 2 k-points, cell with vacuum): 33 min on 16 vCPUs (AMD EPYC).", "Together these used 44 vCPU-hours.", "These runs were for 11 cuts of its faces together."]}}